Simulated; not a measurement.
{"title": "The residual resistivity of TaN (WC type) with O on sites of N, 11.8 for each 100 of all its sites, which is 24% of its N sites: a null result", "composition, at.%": {"Ta": 50.0, "N": 38.2, "O": 11.8}, "the perfect crystal": "TaN (WC type), P-6m2 (187)", "series": ["The residual resistivity of TaN (WC type) with O on sites of N", "The residual resistivity of TaN (WC type) with defects, about 12 for each 100 of all the crystal's sites", "The residual resistivity of nitrides with O on sites of N, about 12 for each 100 of all the crystal's sites"], "method": "The Kubo–Greenwood formula, summed by our own script on the levels and velocities of plane-wave PAW DFT in VASP 6.6.1, in r²SCAN, PBEsol and LDA, all on structures that PBEsol relaxed at 520 eV on 2×2×2 k-points. Each method has one self-consistent run on each cell, on 8 other inequivalent k-points, at 400 eV, with a Gaussian smearing of 0.1 eV and the PBE PAW datasets N, O and Ta. The runs have no spin, and no moments were tried. A periodic cell conducts perfectly by itself, so each one's conductivity, as a mean over directions, was summed with an added scattering rate η of 0.1 to 0.5 eV (a Lorentzian's half width), and fitted to 1/(ρ + aη) + cη. The result is the cells' mean ρ, and the extrapolation is our own. The atoms are at rest, so it leaves out phonons, as well as grain boundaries, surfaces, spin–orbit coupling and localisation beyond the cell.", "structures found by": "Three supercells of different shapes each had 102 Ta and 102 N sites. In each, 24 random N atoms were replaced by O. Each cell was shaken and relaxed on the learned potential PET-MAD, and PBEsol then relaxed its atoms and its cell. The disorder is frozen in, and wasn't annealed. We didn't calculate whether the crystal would hold so much, or would hold it in this form, so a real film may instead have other defects, clusters or a second phase.", "our tests": "We compared about 680 of our results with about 3 defects for each 100 sites, in PBEsol, with the dilute limit by another method and program, which they needn't match exactly. In hosts with ample carriers, about 530 defects with no spin gave a median of 0.99 times that limit, with four fifths between 0.78 and 1.22 times, and all between 0.3 and 2.5. Another 70 weak scatterers, whose limit is under 5 µΩ·cm, gave 0.8 to 2.3 times, and 34 that were run with spin 0.2 to 1.9. In semimetals and other hosts with few carriers, 46 gave 0.1 to 3.3 times. That leaves out the cases that we call unresolved and ten whose guests lay in another place, and no larger amount was compared. The functionals share these errors, so their spread is no bound on them.", "lab check": "This method narrowly passed its lab check on crystals. r²SCAN (or PBEsol, for three with moments) was off by a factor of 1.32 on average, where our limit for passing is 1.35, against the measured residual resistivities of 21 crystals with 2 to 26% of vacancies or solutes. It gave 0.6 to 1.3 times the measured value, but 3.5 times for one nitride whose perfect crystal is unstable. It put in the right order all ten pairs that differ only in amount, and whose measured values differ by over 20%. None had interstitials or exchanged atoms, and none was of NiAl, TiN, Ru, Mo, Rh or Ir.", "results": {"r²SCAN": {"the residual resistivity, in µΩ·cm": null, "what the fit gave, which isn't to be taken as the resistivity, µΩ·cm": 40.3, "the same for the perfect crystal, which should give zero, µΩ·cm": 268.8, "states at the Fermi level, per eV and atom": 0.32}, "PBEsol": {"the residual resistivity, in µΩ·cm": null, "what the fit gave, which isn't to be taken as the resistivity, µΩ·cm": 34.7, "the same for the perfect crystal, which should give zero, µΩ·cm": 179.2, "states at the Fermi level, per eV and atom": 0.36, "the perfect crystal's states there": 0.033}, "LDA": {"the residual resistivity, in µΩ·cm": null, "what the fit gave, which isn't to be taken as the resistivity, µΩ·cm": 34.1, "the same for the perfect crystal, which should give zero, µΩ·cm": 178.3, "states at the Fermi level, per eV and atom": 0.36, "the perfect crystal's states there": 0.033}}, "each element's rough share of the states at the Fermi level within the atoms' spheres, in r²SCAN, %": {"Ta": 90, "N": 6, "O": 5}, "the relaxed cells, in PBEsol": {"density, g/cm³": 15.2, "the perfect crystal's density, g/cm³": 15.2, "swelling over the perfect crystal with as many sites, % by volume (unsure by 0.5 points or more)": 0.8, "the largest principal strain of any cell against the perfect crystal, at equal volumes, % (unsure by up to 2 points)": 1.0, "rms move of the atoms from their sites, Å": 0.03, "shortest and typical distance from an atom of the first element to the nearest of the second, Å": {"O–O": [2.79, 2.88], "O–N": [2.84, 2.88], "O–Ta": [2.17, 2.23], "N–N": [2.88, 2.9], "N–Ta": [2.16, 2.2], "Ta–Ta": [2.79, 2.87]}}, "the first cell": {"vectors, Å": [[8.748, 0.003, -8.725], [5.833, 10.103, 5.814], [7.286, -7.577, 8.724]], "atoms, Å": [["N", 1.47, 0.84, 1.46], ["N", 7.29, -4.2, 7.27], ["N", 5.85, -1.68, 4.37], ["N", 4.37, 0.87, -1.45], ["N", 4.38, 0.87, 4.36], ["N", 10.21, -4.21, 4.36], ["N", 2.93, 3.36, 1.44], ["N", 8.72, -1.68, 1.45], ["N", 8.75, -1.7, 7.26], ["N", 7.27, 0.86, -4.37], ["N", 7.27, 0.85, -1.46], ["N", 7.27, 0.85, 1.45], ["N", 7.3, 0.84, 4.36], ["N", 7.29, 0.83, 7.25], ["N", 5.84, 3.35, 1.45], ["N", 5.81, 3.38, 4.37], ["N", 13.1, -4.2, 1.44], ["N", 13.13, -4.2, 4.35], ["N", 5.8, 3.37, -1.46], ["N", 11.66, -1.68, -1.46], ["N", 11.65, -1.67, 1.44], ["N", 11.65, -1.68, 4.35], ["N", 11.66, -1.7, 7.26], ["N", 11.67, -1.65, 10.17], ["N", 10.2, 0.87, -4.37], ["N", 10.19, 0.85, -1.47], ["N", 10.22, 0.89, 1.45], ["N", 10.2, 0.84, 4.37], ["N", 10.21, 0.84, 7.26], ["N", 8.74, 3.37, -1.46], ["N", 8.75, 3.38, 4.38], ["N", 8.75, 3.36, 7.28], ["N", 7.31, 5.9, 1.47], ["N", 7.29, 5.88, 4.4], ["N", 7.29, 5.89, 7.28], ["N", 16.03, -4.22, 1.44], ["N", 14.57, -1.66, 1.43], ["N", 14.59, -1.68, 7.25], ["N", 13.14, 0.83, -1.47], ["N", 13.14, 0.83, 4.36], ["N", 13.14, 0.84, 7.27], ["N", 5.83, 8.4, 4.38], ["N", 11.66, 3.37, -1.48], ["N", 11.68, 3.39, 4.4], ["N", 11.68, 3.39, 7.29], ["N", 11.67, 3.34, 10.19], ["N", 10.22, 5.9, 7.29], ["N", 10.19, 5.89, 10.19], ["N", 8.75, 8.4, 4.39], ["N", 2.94, -1.67, 1.47], ["N", 17.51, -1.67, 1.42], ["N", 17.48, -1.71, 4.33], ["N", 16.03, 0.86, 1.43], ["N", 14.59, 3.36, -1.46], ["N", 14.6, 3.38, 4.37], ["N", 14.58, 3.38, 7.28], ["N", 14.6, 3.35, 10.19], ["N", 8.74, -6.73, 7.28], ["N", 13.11, 5.9, -1.47], ["N", 13.11, 5.85, 1.45], ["N", 7.3, -4.2, 4.37], ["N", 11.64, 8.44, 1.46], ["N", 5.84, -1.69, -1.44], ["N", 18.95, 0.82, 4.35], ["N", 11.64, 8.41, -1.46], ["N", 17.49, 3.36, 1.45], ["N", 17.49, 3.36, 4.35], ["N", 17.48, 3.37, 7.26], ["N", 16.02, 5.88, 1.45], ["N", 16.02, 5.9, 4.35], ["N", 10.19, -4.2, 1.45], ["N", 14.57, 8.42, -1.45], ["N", 8.73, -1.68, -4.36], ["N", 8.72, -1.69, -1.47], ["N", 20.4, 3.37, 4.36], ["N", 14.56, -6.73, 1.45], ["N", 13.12, -4.19, -1.46], ["N", 11.65, -1.68, -4.36], ["O", 4.4, 0.83, 1.46], ["O", 10.21, -4.2, 7.27], ["O", 8.75, -1.68, 4.36], ["O", 4.36, 5.87, 4.36], ["O", 10.23, 0.84, 10.15], ["O", 8.78, 3.37, 1.46], ["O", 8.75, 3.38, -4.4], ["O", 14.58, -1.68, -1.46], ["O", 14.59, -1.69, 4.33], ["O", 13.11, 0.9, 1.43], ["O", 13.12, 0.83, 10.19], ["O", 11.66, 3.39, -4.39], ["O", 11.67, 3.35, 1.44], ["O", 10.21, 5.91, -1.46], ["O", 10.21, 5.85, 1.47], ["O", 10.21, 5.89, 4.42], ["O", 16.03, 0.82, 4.35], ["O", 16.05, 0.84, 7.22], ["O", 8.72, 8.43, 1.5], ["O", 14.54, 3.35, 1.43], ["O", 13.11, 5.9, 4.39], ["O", 13.12, 5.91, 7.3], ["O", 5.84, -1.67, 1.47], ["O", 11.64, -6.74, 4.36], ["Ta", 14.57, 10.1, -2.9], ["Ta", 5.83, -5.05, 5.83], ["Ta", 4.36, -2.53, 2.95], ["Ta", 2.9, 0.01, -2.85], ["Ta", 2.91, -0.01, 0.0], ["Ta", 2.9, 0.0, 2.93], ["Ta", 8.77, -5.05, 2.94], ["Ta", 8.74, -5.06, 5.8], ["Ta", 8.73, -5.06, 8.74], ["Ta", 7.31, -2.49, -0.02], ["Ta", 7.28, -2.52, 2.93], ["Ta", 7.29, -2.55, 5.82], ["Ta", 18.95, 2.52, 8.7], ["Ta", 5.84, -0.01, -2.89], ["Ta", 5.84, 0.02, -0.04], ["Ta", 5.86, 0.01, 2.95], ["Ta", 5.83, 0.01, 5.79], ["Ta", 4.39, 2.54, 0.0], ["Ta", 4.4, 2.55, 2.9], ["Ta", 10.18, -2.51, 11.57], ["Ta", 11.66, -5.05, -0.01], ["Ta", 11.66, -5.02, 2.88], ["Ta", 11.68, -5.04, 5.8], ["Ta", 10.19, -2.53, -2.91], ["Ta", 10.19, -2.52, -0.01], ["Ta", 10.21, -2.53, 2.88], ["Ta", 10.22, -2.51, 5.81], ["Ta", 10.21, -2.5, 8.73], ["Ta", 8.74, 0.01, -5.82], ["Ta", 8.74, 0.01, -2.92], ["Ta", 8.74, 0.01, -0.01], ["Ta", 8.74, 0.04, 2.88], ["Ta", 8.75, 0.01, 5.83], ["Ta", 8.73, -0.01, 8.68], ["Ta", 7.26, 2.53, -2.9], ["Ta", 7.27, 2.52, -0.02], ["Ta", 7.27, 2.52, 2.93], ["Ta", 7.29, 2.53, 5.81], ["Ta", 13.12, -2.52, 8.72], ["Ta", 5.85, 5.04, 2.89], ["Ta", 5.84, 5.03, 5.84], ["Ta", 14.57, -5.04, -0.01], ["Ta", 14.55, -5.06, 2.88], ["Ta", 13.1, -2.53, -2.92], ["Ta", 13.1, -2.52, 0.01], ["Ta", 13.1, -2.53, 2.87], ["Ta", 13.1, -2.54, 5.82], ["Ta", 11.66, 0.01, -2.91], ["Ta", 11.65, 0.0, -0.03], ["Ta", 11.64, 0.0, 2.92], ["Ta", 11.67, 0.0, 5.81], ["Ta", 11.67, -0.02, 8.68], ["Ta", 11.67, 0.0, 11.65], ["Ta", 10.21, 2.51, -5.87], ["Ta", 10.2, 2.52, -2.88], ["Ta", 10.21, 2.53, -0.05], ["Ta", 10.22, 2.53, 2.96], ["Ta", 10.21, 2.53, 5.83], ["Ta", 10.21, 2.54, 8.71], ["Ta", 8.75, 5.06, -2.9], ["Ta", 8.69, 5.06, -0.02], ["Ta", 8.71, 5.06, 2.95], ["Ta", 8.74, 5.04, 5.86], ["Ta", 8.74, 5.05, 8.74], ["Ta", 7.29, 7.54, 2.98], ["Ta", 7.29, 7.57, 5.84], ["Ta", 16.05, -2.54, 0.0], ["Ta", 16.06, -2.51, 2.84], ["Ta", 14.6, 0.02, -0.02], ["Ta", 14.58, 0.01, 2.87], ["Ta", 14.54, 0.0, 5.82], ["Ta", 14.58, -0.06, 8.71], ["Ta", 13.14, 2.52, -2.9], ["Ta", 13.12, 2.53, -0.08], ["Ta", 13.12, 2.54, 2.98], ["Ta", 13.14, 2.53, 5.83], ["Ta", 13.13, 2.55, 8.72], ["Ta", 13.12, 2.53, 11.66], ["Ta", 11.66, 5.05, -2.91], ["Ta", 11.72, 5.04, -0.03], ["Ta", 11.69, 5.03, 2.92], ["Ta", 11.65, 5.03, 5.86], ["Ta", 11.65, 5.05, 8.76], ["Ta", 10.25, 7.63, 0.01], ["Ta", 10.24, 7.62, 2.93], ["Ta", 10.19, 7.59, 5.84], ["Ta", 17.5, -0.04, 2.89], ["Ta", 17.54, -0.02, 5.78], ["Ta", 16.06, 2.51, -0.03], ["Ta", 16.06, 2.53, 2.9], ["Ta", 16.04, 2.57, 5.81], ["Ta", 16.01, 2.55, 8.7], ["Ta", 14.57, 5.07, -0.02], ["Ta", 14.59, 5.06, 2.9], ["Ta", 14.61, 5.04, 5.82], ["Ta", 13.12, 7.6, -2.89], ["Ta", 13.1, 7.57, 0.0], ["Ta", 13.1, 7.59, 2.88], ["Ta", 18.95, 2.54, 2.92], ["Ta", 18.94, 2.52, 5.81], ["Ta", 17.48, 5.05, 2.91], ["Ta", 16.03, 7.58, 0.01]]}, "notes_on_the_results": {"doubts": ["This method couldn't resolve the resistivity, so none is given. The perfect crystal should give zero, but on average over the functionals it gives over half as much as these cells, as the fit can take low transitions between a crystal's own bands for scattering."]}, "run_times": ["relaxations with the learned potential PET-MAD, and not DFT, 4 runs (204 atoms): 30 to 275 s each on 4 vCPUs (AMD EPYC, Intel Xeon).", "PBEsol relaxation, in VASP, 4 runs (204 atoms): 914 to 1,985 s each on 32 vCPUs (AMD EPYC).", "r²SCAN single point with optical matrix elements, in VASP, 6 runs (204 atoms): 1,203 to 1,550 s each on 32 vCPUs (AMD EPYC).", "PBEsol single point with optical matrix elements, in VASP, 6 runs (204 atoms): 705 to 1,368 s each on 32 vCPUs (AMD EPYC, Intel Xeon).", "LDA single point with optical matrix elements, in VASP, 6 runs (204 atoms): 591 to 1,549 s each on 32 vCPUs (AMD EPYC)."]}